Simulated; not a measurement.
{"title": "A matched pair for the selective deposition of Mo: MoOF₄, with SiMe₂(NMe₂)₂ as the inhibitor, on TiN(100) and on Al₂O₃", "precursor": "MoOF₄ [tetrafluorooxomolybdenum]", "inhibitor": "SiMe₂(NMe₂)₂ [bis(dimethylamino)dimethylsilane]", "co-reactant": "H₂ [hydrogen]", "series": ["Selective deposition: each precursor, after SiMe₂(NMe₂)₂ [bis(dimethylamino)dimethylsilane], on two surfaces. The first is bare TiN(100), and the second is amorphous Al₂O₃ with 7.2 OH per nm²", "Selective deposition: MoOF₄ [tetrafluorooxomolybdenum], after each inhibitor, on two surfaces. The first is bare TiN(100), and the second is amorphous Al₂O₃ with 7.2 OH per nm²"], "method": "Plane-wave PAW DFT, on periodic slabs. Learned potentials quenched any glass and proposed the poses and paths, and r²SCAN+rVV10 refined the lowest, so it gives the structures, bond lengths and charges. The other functionals' energies are single points on those structures, with hybrids only where the slab has a gap. A lower pose or path may exist, and only a few sorts of first reaction were searched. On a layer those were up to three sorts at what is left of the surface, and one attack on the inhibitor.", "known_errors": "Such calculations failed our test of whether they predict a measured selectivity. A kinetic rule, which we fixed beforehand, turned their energies into a call of growth on one surface, on the other, or with no selectivity. It was right for 22 of 50 published cases (44%), where always saying “no selectivity” is right for 25. Of the 25 selective cases it got 6 and had 3 backwards, and it called 9 of the other 25 selective. Where all the functionals agreed it was right for 19 of 38. On 24 further cases it got 11, as does that same guess. This tests the slabs, the energies and that rule together, and says nothing of any one energy's accuracy. The simpler comparisons of rates that are given here weren't tested themselves, and neither they nor the methods' agreement should be read as a forecast of whether or where a film grows. Each surface is one small, ideal patch, which is taken to stay as it is. A rate is that of the most reactive site that was found, however scarce, so a face with few such sites can seem as reactive as one with many. Steps, grain boundaries, dirt, later reactions, the precursor's decomposition in the gas and the growth of nuclei are left out, so a ratio of first steps' rates isn't a film's selectivity. This method's transition states missed our check against measurements: r²SCAN+rVV10 put 18 of 19, mostly of small molecules on silicon and metals, lower against the gas than experiments do, and was off by 0.38 eV on average (76% of their mean size, or 3.7 decades in a rate at 250 °C), and rev-vdW-DF2 by 0.30 eV (59%). A second check judged r²SCAN+rVV10's mean errors by pass marks that we fixed beforehand. Its measurements are mostly of small molecules, and its desorptions mostly of weakly bound ones, near 200 K. The 55 free-energy barriers to desorption from metals were 22% off, mostly too high, which passes, but is no better than guessing one value for all (rev-vdW-DF2 was 30% off, mostly too low, and misses). Without Au and Ag r²SCAN+rVV10's error is 32%, which would miss. The 31 on bare oxides and graphite were 18% off, which passes (rev-vdW-DF2 was 29% off, and misses). The 20 prefactors of desorption were 1.5 decades off, mostly too high, which only just passes, but is no better than guessing one value for all. The 16 free-energy barriers to a first reaction on metals were 26% off, mostly too low, which misses (rev-vdW-DF2 was 26% off, mostly too low, and misses). The 14 free-energy barriers to a layer's decomposition on metals were 51% off, mostly too high, which misses, and is no better than guessing one value for all (rev-vdW-DF2 was 50% off, and misses). The worst was four times too high, in a perfect layer that left its fragments no free site, and 3 more layers gave no value. The 10 chances that a precursor reacts at a collision were 4.2 decades off, too high in 8, which misses, and is no better than guessing one value for all (rev-vdW-DF2 was 4.0 decades off, too high in 8, and misses). About half of those references are our estimates from the dose that saturates a face, whereas the calculation is for its best site. The 12 chances that H₂ or CH₄ reacts at a collision with a metal were 1.6 decades off, too high in 12, which passes (rev-vdW-DF2 was 1.0 decades off, too high in 10, and passes). The 43 full layers' densities were 27% off, which misses. On metals the outcome was right for 42 of 43 molecules that react on heating, and 18 of 27 that leave whole, which misses. Another 5 of its slowest cases hadn't ended. No rate was checked for a precursor of Mo, Ru or Hf, on a native oxide, or for any precursor on a layer. The Al₂O₃ slab isn't in its lowest form. The values here count from the slab as it was prepared, unless they say otherwise.", "definitions": "Energies are electronic ones, in eV, with no zero-point term. A binding energy, a top and a reaction energy count from the surface and the molecule apart, and are negative where they lie lower. A reaction's top is its highest saddle, or what stands in for one, and its products may lie higher still. Its barrier is that top above the whole molecule's bound state, as it's given. No barrier was searched between that state and the gas or a path's start, so the desorption barrier is taken as the binding's size. A reaction's values are those of the site where its path was followed, and its product may lie lower at another. A table of the fastest reaction's rates takes each method's own fastest at each temperature. But on a layer each reaction's way in from the gas was followed too, and gives the top where it's the harder step. A layer's loss counts from the intact layer, with any co-reactant apart. It's that of one of the better-held molecules, so a weaker one may go sooner, and the last ones later. A method that has no value for it is given r²SCAN+rVV10's in the fates. Those and the uptakes are a freshly dosed layer's, before any co-reactant. A star marks what is bound to the surface, and ·H a molecule or ligand that has taken up a hydrogen.", "rates": {"about": "Rates are by transition-state theory, from each named method's energies on r²SCAN+rVV10's structures, with a value for each temperature. The spread is the range of the methods' logarithms. rev-vdW-DF2 and optB88-vdW are close kin, so their agreement shows little. Gases are ideal, with their translation, rigid rotation, symmetry number and spin. Calculated vibrations are r²SCAN+rVV10's harmonic ones, of the whole molecule and of the surface's light atoms that it engages. A small imaginary one counts as real, and any under 50 cm⁻¹ is raised to that. Vibrations from the clean face are r²SCAN+rVV10's harmonic ones for the same sort of state without the inhibitor, so they leave out any entropy that crowding takes. Estimated vibrations come from a rule of ours, which turns a gas's rigid motions into soft vibrations and is fitted to calculated ones, so their prefactors are only typical ones. On 919 calculated states, most of them outside that fit, it misses the free energy's thermal part by 12% on average (about 13-fold in a rate at 280 °C), and by far more with bulky ligands, so it's shifted to match a like calculated state where there is one. Every site is taken to cover 0.2 nm², to match the calculated one, to ignore its neighbours and to trap each molecule that strikes it while it's empty. Desorption follows from that by detailed balance. “At once” marks a constant over kT/h, about 10¹³ s⁻¹, where this theory fails and no spread is given. A reaction's rate is how fast an unreacted site is converted for good, if that were its only reaction. A product can fall back until its by-product leaves, or until a further step uses it up, which is assumed to take a second. Only the time that a site spends unreacted is counted, so a rate can exceed that step's. A layer's group that leaves as a molecule counts as lost only once it's in the gas. An H atom that splits off an arriving molecule on a metal is assumed not to return. The rate includes the wait for a molecule, so it can't exceed the collisions, and methods that all reach that limit may still differ on the barrier. Tunnelling, other conformers and a weakly bound molecule's free gliding are left out, so the spread isn't the whole error. These are single steps on an ideal face, and not rates of growth.", "celsius": [250, 400, 550], "pressures_Pa": {"precursor": 10, "inhibitor": 100, "co-reactant": 100}}, "surfaces": {"TiN(100)": {"is": "bare TiN(100)", "work_function_eV": {"r²SCAN+rVV10": 2.79}}, "Al₂O₃": {"is": "amorphous Al₂O₃ with 7.2 OH per nm²", "note": "This is one patch of 1.1 nm² of one glass, whose sites differ from each other and from other patches'.", "its_form_here": "These are the values of another form of the surface, 0.12 eV below the prepared one in r²SCAN+rVV10, to which it relaxed once a molecule was taken off.", "slab's_band_edges_from_the_vacuum_eV": {"r²SCAN+rVV10": {"highest_filled": -6.14, "lowest_empty": -1.77}, "HSE06-D3(BJ)": {"highest_filled": -6.93, "lowest_empty": -1.56}}}}, "precursor_on_the_clean_surfaces": {"TiN(100)": {"cell": "1.16 nm², 104 atoms before the gas, 3×3 k-points and 570 eV", "whole_molecule": {"held_by": "1 bond between its O and the face's Ti, 3 bonds between its F and the face's Ti and 1 bond between its Mo and the face's N", "shortest_distances_Å": {"its O to the face's Ti": 1.79, "its F to the face's Ti": 1.99, "its Mo to the face's N": 2.11}, "its_most_stretched_bond": "Mo–O, by 18%", "bader_charge_of_the_bound_molecule_e": -1.66, "binding_energy_eV": {"r²SCAN+rVV10": -5.26, "rev-vdW-DF2": -4.16, "optB88-vdW": -4.47, "spread": "1.10 eV (21%)"}, "vibrations": "calculated", "desorption": {"log10_prefactor_per_second_at_400_C": 17.7, "log10_rate_constant_per_second": {"r²SCAN+rVV10": [-31.9, -20.8, -13.8], "rev-vdW-DF2": [-21.3, -12.6, -7.1], "optB88-vdW": [-24.3, -14.9, -9.0], "spread": [10.6, 8.2, 6.7]}}}, "fastest_reaction_by_r²SCAN+rVV10_at_400_C": {"equation": "MoOF₄ → MoOF₃* + F*", "doubts": ["Some of these results are doubtful; see the notes after them."], "sort": "scission of its Mo–F bond", "lengths_at_its_top_Å": {"Mo–F, parting": 2.92}, "bader_charge_of_the_gas's_atoms_at_its_end_e": -2.04, "barrier_eV": {"r²SCAN+rVV10": 1.21, "rev-vdW-DF2": 0.91, "optB88-vdW": 0.93, "spread": "0.30 eV (25%)"}, "top_eV": {"r²SCAN+rVV10": -4.05, "rev-vdW-DF2": -3.25, "optB88-vdW": -3.55, "spread": "0.80 eV (20%)"}, "reaction_energy_eV": {"r²SCAN+rVV10": -5.47, "rev-vdW-DF2": -4.56, "optB88-vdW": -4.87, "spread": "0.91 eV (17%)"}, "vibrations": "calculated", "log10_prefactor_per_second_at_400_C": 12.5, "notes_on_the_results": {"doubts": ["By r²SCAN+rVV10 at 400 °C its product mostly falls back, so its rate rests on the assumed further step, and would be higher if that is quicker."]}}, "log10_rate_of_the_fastest_reaction_per_site_per_second": {"r²SCAN+rVV10": [0.8, 1.2, 0.9], "rev-vdW-DF2": [3.2, 2.6, 2.0], "optB88-vdW": [3.1, 2.5, 2.0], "spread": [2.4, 1.4, 1.1]}, "other_reactions": [{"equation": "MoOF₄ → MoF₄* + O*", "r²SCAN+rVV10": {"reaction_energy_eV": -4.52}, "notes_on_the_results": {"doubts": ["At 400 °C its product mostly falls back."]}}]}, "Al₂O₃": {"cell": "1.11 nm², 111 atoms before the gas, 1×1 k-points and 570 eV", "whole_molecule": {"held_by": "1 bond between its F and the face's Al, 1 bond between its Mo and the face's O, 1 hydrogen bond between its O and the face's H and 1 hydrogen bond between its F and the face's H", "shortest_distances_Å": {"its F to the face's Al": 1.79, "its Mo to the face's O": 1.92, "its O to the face's H": 2.12}, "its_most_stretched_bond": "Mo–F, by 18%", "bader_charge_of_the_bound_molecule_e": -0.47, "binding_energy_eV": {"r²SCAN+rVV10": -2.09, "rev-vdW-DF2": -1.74, "optB88-vdW": -1.94, "HSE06-D3(BJ)": -2.1, "ωB97M-V": -2.03, "spread": "0.36 eV (17%)"}, "vibrations": "calculated", "desorption": {"log10_prefactor_per_second_at_400_C": 17.3, "log10_rate_constant_per_second": {"r²SCAN+rVV10": [-1.6, 2.6, 5.3], "rev-vdW-DF2": [1.8, 5.3, 7.5], "optB88-vdW": [-0.1, 3.8, 6.2], "HSE06-D3(BJ)": [-1.7, 2.6, 5.2], "ωB97M-V": [-1.0, 3.1, 5.6], "spread": [3.5, 2.7, 2.3]}}}, "fastest_reaction_by_r²SCAN+rVV10_at_400_C": {"equation": "O–H* + MoOF₄ → O–MoOF₃* + HF", "sort": "exchange of its F with the face's O–H", "lengths_at_its_top_Å": {"O–H, parting": 1.19, "H–F, forming": 1.18, "Mo–O, forming": 1.89}, "barrier_eV": {"r²SCAN+rVV10": 0.77, "rev-vdW-DF2": 0.71, "optB88-vdW": 0.73, "HSE06-D3(BJ)": 0.78, "ωB97M-V": 0.81, "spread": "0.10 eV (13%)"}, "reaction_energy_with_the_by_product_in_the_gas_eV": {"r²SCAN+rVV10": -1.12, "rev-vdW-DF2": -0.92, "optB88-vdW": -1.07, "HSE06-D3(BJ)": -1.29, "ωB97M-V": -1.19, "spread": "0.37 eV (33%)"}, "desorption_barrier_of_the_by_product_eV": {"r²SCAN+rVV10": 0.48, "rev-vdW-DF2": 0.37, "optB88-vdW": 0.43, "HSE06-D3(BJ)": 0.4, "ωB97M-V": 0.46, "spread": "0.11 eV (23%)"}, "vibrations": "calculated", "log10_prefactor_per_second_at_400_C": 12.5}, "log10_rate_of_the_fastest_reaction_per_site_per_second": {"r²SCAN+rVV10": [4.2, 4.2, 4.1], "rev-vdW-DF2": [4.2, 4.2, 4.1], "optB88-vdW": [4.2, 4.2, 4.1], "HSE06-D3(BJ)": [4.2, 4.2, 4.1], "ωB97M-V": [4.2, 4.2, 4.1], "spread": [0.0, 0.0, 0.0]}, "other_reactions": [{"equation": "MoOF₄ → MoOF₃* + F*, with one of the face's OH pulled off it and onto the Mo", "notes_on_the_results": {"doubts": ["At 400 °C its product mostly falls back."]}}]}}, "inhibitor_on_the_clean_surfaces": {"TiN(100)": {"cell": "1.16 nm², 104 atoms before the gas, 3×3 k-points and 510 eV", "whole_molecule": {"held_by": "2 bonds between its N and the face's Ti", "shortest_distances_Å": {"its N to the face's Ti": 2.5}, "its_most_stretched_bond": "Si–N, by 4%", "bader_charge_of_the_bound_molecule_e": -0.07, "binding_energy_eV": {"r²SCAN+rVV10": -1.43, "rev-vdW-DF2": -1.17, "optB88-vdW": -1.4, "spread": "0.26 eV (18%)"}, "vibrations": "calculated", "desorption": {"log10_prefactor_per_second_at_400_C": 20.2, "log10_rate_constant_per_second": {"r²SCAN+rVV10": [7.8, 10.6, 12.3], "rev-vdW-DF2": [10.3, 12.5, "at once"], "optB88-vdW": [8.2, 10.9, 12.6], "spread": [2.5, 1.9, null]}}}, "fastest_reaction_by_r²SCAN+rVV10_at_400_C": {"equation": "SiMe₂(NMe₂)₂ → SiMe₂(NMe₂)* + NMe₂*", "doubts": ["Some of these results are doubtful; see the notes after them."], "sort": "scission of its Si–NMe₂ bond", "lengths_at_its_top_Å": {"Si–N, parting": 2.28}, "bader_charge_of_the_gas's_atoms_at_its_end_e": 0.17, "barrier_eV": {"r²SCAN+rVV10": 0.98, "rev-vdW-DF2": 0.99, "optB88-vdW": 1.02, "spread": "0.04 eV (4%)"}, "top_eV": {"r²SCAN+rVV10": -0.45, "rev-vdW-DF2": -0.18, "optB88-vdW": -0.37, "spread": "0.27 eV (60%)"}, "reaction_energy_eV": {"r²SCAN+rVV10": -1.52, "rev-vdW-DF2": -1.19, "optB88-vdW": -1.42, "spread": "0.33 eV (22%)"}, "vibrations": "calculated", "log10_prefactor_per_second_at_400_C": 11.1, "notes_on_the_results": {"doubts": ["By r²SCAN+rVV10 at 400 °C its product mostly falls back, so its rate rests on the assumed further step, and would be higher if that is quicker.", "Its reaction energy is that of a lower form of the product, to which no way was calculated."]}}, "other_reactions": [{"equation": "SiMe₂(NMe₂)₂ → C₆H₁₇N₂Si* + H*, by C–H scission, with the H going to the face's N", "r²SCAN+rVV10": {"reaction_energy_eV": -0.26}, "notes_on_the_results": {"doubts": ["At 400 °C its product mostly falls back."]}}, {"equation": "SiMe₂(NMe₂)₂ → C₆H₁₇N₂Si* + H*, by C–H scission, on the face's metal atoms", "r²SCAN+rVV10": {"reaction_energy_eV": -1.25}}]}, "Al₂O₃": {"cell": "1.11 nm², 111 atoms before the gas, 1×1 k-points and 540 eV", "whole_molecule": {"held_by": "1 bond between its N and the face's Al and 1 hydrogen bond between its N and the face's H", "shortest_distances_Å": {"its N to the face's Al": 2.14, "its N to the face's H": 1.72}, "its_most_stretched_bond": "Si–N, by 6%", "bader_charge_of_the_bound_molecule_e": 0.06, "binding_energy_eV": {"r²SCAN+rVV10": -1.41, "rev-vdW-DF2": -1.26, "optB88-vdW": -1.57, "HSE06-D3(BJ)": -1.4, "ωB97M-V": -1.52, "spread": "0.31 eV (22%)"}, "vibrations": "calculated", "desorption": {"log10_prefactor_per_second_at_400_C": 20.9, "log10_rate_constant_per_second": {"r²SCAN+rVV10": [8.9, 11.6, "at once"], "rev-vdW-DF2": [10.3, 12.7, "at once"], "optB88-vdW": [7.4, 10.4, 12.3], "HSE06-D3(BJ)": [9.0, 11.6, "at once"], "ωB97M-V": [7.8, 10.7, 12.5], "spread": [2.9, 2.3, null]}}}, "fastest_reaction_by_r²SCAN+rVV10_at_400_C": {"equation": "O–H* + SiMe₂(NMe₂)₂ → O–SiMe₂(NMe₂)* + HNMe₂", "sort": "exchange of its NMe₂ with the face's O–H", "lengths_at_its_top_Å": {"O–H, parting": 1.28, "H–N, forming": 1.19, "Si–O, forming": 2.71}, "barrier_eV": {"r²SCAN+rVV10": 0.86, "rev-vdW-DF2": 0.81, "optB88-vdW": 0.89, "HSE06-D3(BJ)": 0.98, "ωB97M-V": 1.01, "spread": "0.20 eV (23%)"}, "desorption_barrier_of_the_by_product_eV": {"r²SCAN+rVV10": 0.49, "rev-vdW-DF2": 0.39, "optB88-vdW": 0.53, "HSE06-D3(BJ)": 0.47, "ωB97M-V": 0.49, "spread": "0.14 eV (29%)"}, "vibrations": "calculated", "log10_prefactor_per_second_at_400_C": 11.6}, "other_reactions": [{"equation": "SiMe₂(NMe₂)₂ → SiMe₂(NMe₂)* + NMe₂*, with one of the face's OH pulled off it and onto the Si in the product's settled form, so that the unit has no bond to the face", "doubts": ["Some of these results are doubtful; see the notes after them."], "notes_on_the_results": {"doubts": ["One of its bonds parts where no saddle was located, so its saddle is that of another stage.", "Its product is a neutral SiC₄H₁₃NO with no bond to the face, which could desorb. That wasn't calculated, so its rate isn't that of anything's staying, and leaves out any escape before that product falls back.", "Its reaction energy is that of a lower form of the product, to which no way was calculated."]}}]}}, "inhibitor_layers": {"TiN(100)": {"form": "a layer of SiC₄H₁₂N and C₂H₆N from SiMe₂(NMe₂)₂, held by Si–N and N–Ti bonds (SiMe₂(NMe₂)₂ → SiC₄H₁₂N* + C₂H₆N*)", "molecules_in_the_cell": 2, "molecules_per_nm2": 1.1, "height_Å": 4.0, "bonds_to_the_face_of_its_largest_fragment": {"Si–N": {"for_each_molecule": 1.0, "mean_Å": 1.73}, "N–Ti": {"for_each_molecule": 1.0, "mean_Å": 2.36}}, "share_of_the_face_hidden_from_above": 0.72, "widest_opening_from_above_Å": 2.9, "widest_opening_with_one_missing_Å": 9.0, "energy_of_adding_the_first_eV": {"r²SCAN+rVV10": -1.53, "rev-vdW-DF2": -1.19, "optB88-vdW": -1.41, "spread": "0.34 eV (22%)"}, "loss_by_heat": {"equation": "C₄H₁₂NSi* → CH₃* + C₃H₉NSi*", "doubts": ["Only the scission of one of each molecule's Si–C bonds was searched. Its other bonds may part far sooner.", "Some of these results are doubtful; see the notes after them."], "top_eV": {"r²SCAN+rVV10": 1.71, "rev-vdW-DF2": 1.73, "optB88-vdW": 1.75, "spread": "0.04 eV (2%)"}, "reaction_energy_eV": {"r²SCAN+rVV10": 1.44, "rev-vdW-DF2": 1.49, "optB88-vdW": 1.44, "spread": "0.05 eV (3%)"}, "vibrations": "calculated and estimated", "log10_rate_of_crossing_its_top_per_molecule_per_second": {"r²SCAN+rVV10": [-3.3, 0.3, 2.7], "rev-vdW-DF2": [-3.5, 0.2, 2.5], "optB88-vdW": [-3.6, 0.1, 2.4], "spread": [0.3, 0.2, 0.3]}, "notes_on_the_results": {"doubts": ["By r²SCAN+rVV10 at 400 °C its product mostly falls back, so its rate of crossing is an upper limit on its decomposing by this path.", "In C₄H₁₂NSi* → CH₃* + C₃H₉NSi* nothing was followed to the gas. Its products lie where the path ended, which may be far above their lowest places. So the molecule may decompose nearly as fast as it crosses that top."]}}, "loss_by_H₂": {"equation": "C₄H₁₂NSi* + H₂ → C₄H₁₃NSi + H*", "top_eV": {"r²SCAN+rVV10": 2.3, "rev-vdW-DF2": 2.22, "optB88-vdW": 2.23, "spread": "0.08 eV (3%)"}, "reaction_energy_with_the_by_product_in_the_gas_eV": {"r²SCAN+rVV10": 2.09, "rev-vdW-DF2": 1.86, "optB88-vdW": 2.05, "spread": "0.23 eV (11%)"}, "vibrations": "calculated", "log10_rate_per_molecule_per_second": {"r²SCAN+rVV10": [-19.1, -14.0, -10.7], "rev-vdW-DF2": [-18.4, -13.4, -10.2], "optB88-vdW": [-18.4, -13.4, -10.2], "spread": [0.7, 0.6, 0.5]}, "notes_on_the_results": {"doubts": ["Bonds other than its own changed too, and the energies include that."]}}}, "Al₂O₃": {"form": "a layer of SiC₄H₁₂N from SiMe₂(NMe₂)₂, held by Si–O bonds, in place of some of the face's H (SiMe₂(NMe₂)₂ + H* → SiC₄H₁₂N* + C₂H₇N)", "molecules_in_the_cell": 2, "molecules_per_nm2": 1.8, "height_Å": 3.6, "bonds_to_the_face": {"Si–O": {"for_each_molecule": 1.0, "mean_Å": 1.65}}, "hydrogen_bonds": {"the face's O–H to its N": {"for_each_molecule": 1.0, "mean_Å": 2.12}}, "share_of_the_face_hidden_from_above": 0.73, "widest_opening_from_above_Å": 3.0, "widest_opening_with_one_missing_Å": 7.0, "face's_protons_left_in_the_cell": {"O–H": 6}, "energy_of_adding_the_first_eV": {"r²SCAN+rVV10": -1.49, "rev-vdW-DF2": -1.36, "optB88-vdW": -1.55, "HSE06-D3(BJ)": -1.55, "ωB97M-V": -1.46, "spread": "0.19 eV (13%)"}, "loss_by_heat": {"equation": "C₄H₁₂NOSi* + H* → C₄H₁₃NOSi", "doubts": ["Some of these results are doubtful; see the notes after them."], "note": "In r²SCAN+rVV10 its top is crossed far faster than this, and the rate is set by the escape of what leaves.", "reaction_energy_with_the_by_product_adsorbed_eV": {"r²SCAN+rVV10": 0.38, "rev-vdW-DF2": 0.32, "optB88-vdW": 0.3, "HSE06-D3(BJ)": 0.41, "ωB97M-V": 0.39, "spread": "0.11 eV (29%)"}, "reaction_energy_with_the_by_product_in_the_gas_eV": {"r²SCAN+rVV10": 1.76, "rev-vdW-DF2": 1.56, "optB88-vdW": 1.81, "HSE06-D3(BJ)": 1.86, "ωB97M-V": 1.78, "spread": "0.30 eV (17%)"}, "vibrations": "calculated", "log10_rate_per_molecule_per_second": {"r²SCAN+rVV10": [3.5, 7.0, 9.2], "rev-vdW-DF2": [5.4, 8.5, 10.4], "optB88-vdW": [3.0, 6.6, 8.8], "HSE06-D3(BJ)": [2.5, 6.2, 8.6], "ωB97M-V": [3.3, 6.9, 9.0], "spread": [2.9, 2.3, 1.8]}, "notes_on_the_results": {"doubts": ["The layer is crowded, in that its weakest molecule gains 0.3 eV less than a lone one in r²SCAN+rVV10. Any one molecule's loss can relieve that, so a fast loss may only thin the layer."]}}, "loss_by_H₂": {"equation": "C₄H₁₂NOSi* + H₂ → C₄H₁₃NOSi + H*", "doubts": ["Where a top has no imaginary vibration, its softest one is taken as the reaction's.", "Some of these results are doubtful; see the notes after them."], "reaction_energy_with_the_by_product_in_the_gas_eV": {"r²SCAN+rVV10": 2.37, "rev-vdW-DF2": 2.23, "optB88-vdW": 2.53, "HSE06-D3(BJ)": 2.31, "ωB97M-V": 2.36, "spread": "0.30 eV (13%)"}, "vibrations": "calculated", "log10_rate_per_molecule_per_second": {"r²SCAN+rVV10": [-15.1, -11.0, -8.4], "rev-vdW-DF2": [-15.1, -11.0, -8.4], "optB88-vdW": [-15.6, -11.3, -8.6], "HSE06-D3(BJ)": [-14.5, -10.5, -8.0], "ωB97M-V": [-14.6, -10.6, -8.1], "spread": [1.1, 0.8, 0.6]}, "notes_on_the_results": {"doubts": ["Its top has no imaginary vibration among the atoms that were moved, so it's very flat, or needs more of the face to move.", "The layer is crowded, in that its weakest molecule gains 0.3 eV less than a lone one in r²SCAN+rVV10. Any one molecule's loss can relieve that, so a fast loss may only thin the layer."]}}}}, "precursor_on_a_full_layer": {"TiN(100)": {"note": "These take the layer as given, though r²SCAN+rVV10 doesn't show it to stay at 400 or 550 °C.", "cell": "1.78 nm², with 214 atoms in the slab and its layer, 2×2 k-points and a cutoff of 570 eV", "not_searched": ["No further reaction was searched, since in the learned potential the precursor reacts freely with the face itself."], "whole_molecule": {"held_by": "bonding of its Mo to the face's N, bonding of its F to the face's Ti and bonding of its O to the face's Ti", "shortest_distances_Å": {"its O to the face's Ti": 2.02, "its F to the face's Ti": 2.02, "its Mo to the face's N": 2.1}, "height_of_its_Mo_above_the_undisturbed_layer's_highest_heavy_atom_Å": -1.0, "bader_charge_of_the_bound_molecule_e": -1.7, "binding_energy_eV": {"r²SCAN+rVV10": -5.0, "rev-vdW-DF2": -4.18, "optB88-vdW": -4.51, "spread": "0.82 eV (16%)"}, "vibrations": "estimated", "desorption": {"log10_prefactor_per_second_at_400_C": 18.4, "log10_rate_constant_per_second": {"r²SCAN+rVV10": [-29.2, -18.6, -11.8], "rev-vdW-DF2": [-21.3, -12.4, -6.8], "optB88-vdW": [-24.5, -14.9, -8.8], "spread": [7.9, 6.2, 5.0]}}}, "fastest_reaction_by_r²SCAN+rVV10_at_400_C": {"equation": "MoOF₄ → MoOF₃* + F*", "doubts": ["Some of these results are doubtful; see the notes after them."], "sort": "scission of its Mo–F bond", "lengths_at_its_top_Å": {"Mo–F, parting": 3.02}, "barrier_eV": {"r²SCAN+rVV10": 1.24, "rev-vdW-DF2": 1.24, "optB88-vdW": 1.19, "spread": "0.05 eV (4%)"}, "top_eV": {"r²SCAN+rVV10": -3.75, "rev-vdW-DF2": -2.93, "optB88-vdW": -3.31, "spread": "0.82 eV (22%)"}, "reaction_energy_eV": {"r²SCAN+rVV10": -4.84, "rev-vdW-DF2": -3.88, "optB88-vdW": -4.24, "spread": "0.96 eV (20%)"}, "vibrations": "from the clean face and estimated", "log10_prefactor_per_second_at_400_C": 13.2, "notes_on_the_results": {"doubts": ["By r²SCAN+rVV10 at 400 °C its product mostly falls back, so its rate rests on the assumed further step, and would be higher if that is quicker."]}}, "log10_rate_of_the_fastest_reaction_per_site_per_second": {"r²SCAN+rVV10": [-1.8, -1.3, -1.0], "rev-vdW-DF2": [-3.1, -2.3, -1.8], "optB88-vdW": [-2.8, -2.1, -1.7], "spread": [1.3, 1.0, 0.8]}}, "Al₂O₃": {"note": "These take the layer as given, though r²SCAN+rVV10 doesn't show it to stay at 250 or 400 or 550 °C.", "cell": "1.11 nm², with 145 atoms in the slab and its layer, 1×1 k-points and a cutoff of 570 eV", "doubts": ["Some of these results are doubtful; see the notes after them."], "whole_molecule": {"held_by": "bonding of its Mo to the face's O, hydrogen bonding of its O to the face's H and hydrogen bonding of its F to the face's H", "shortest_distances_Å": {"its F to the face's H": 2.1, "its O to the face's H": 2.04, "its Mo to the face's O": 2.04}, "height_of_its_Mo_above_the_undisturbed_layer's_highest_heavy_atom_Å": -1.7, "bader_charge_of_the_bound_molecule_e": -0.33, "binding_energy_eV": {"r²SCAN+rVV10": -1.44, "rev-vdW-DF2": -1.07, "optB88-vdW": -1.34, "HSE06-D3(BJ)": -1.38, "spread": "0.37 eV (26%)"}, "vibrations": "estimated", "desorption": {"log10_prefactor_per_second_at_400_C": 17.6, "log10_rate_constant_per_second": {"r²SCAN+rVV10": [4.3, 7.3, 9.1], "rev-vdW-DF2": [7.8, 10.0, 11.4], "optB88-vdW": [5.2, 7.9, 9.7], "HSE06-D3(BJ)": [4.8, 7.7, 9.5], "spread": [3.5, 2.7, 2.3]}}}, "fastest_reaction_by_r²SCAN+rVV10_at_400_C": {"equation": "O–H* + MoOF₄ → O–MoOF₃* + HF", "doubts": ["Some of these results are doubtful; see the notes after them."], "sort": "exchange of its F with the face's O–H", "lengths_at_its_top_Å": {"O–H, parting": 1.17, "H–F, forming": 1.2, "Mo–O, forming": 1.92}, "barrier_eV": {"r²SCAN+rVV10": 0.47, "rev-vdW-DF2": 0.34, "optB88-vdW": 0.41, "HSE06-D3(BJ)": 0.54, "spread": "0.20 eV (43%)"}, "reaction_energy_with_the_by_product_in_the_gas_eV": {"r²SCAN+rVV10": -1.05, "rev-vdW-DF2": -0.88, "optB88-vdW": -1.06, "HSE06-D3(BJ)": -1.28, "spread": "0.40 eV (38%)"}, "desorption_barrier_of_the_by_product_eV": {"r²SCAN+rVV10": 0.17, "rev-vdW-DF2": 0.11, "optB88-vdW": 0.14, "HSE06-D3(BJ)": 0.09, "spread": "0.08 eV (47%)"}, "vibrations": "calculated and from the clean face and estimated", "log10_prefactor_per_second_at_400_C": 13.2, "notes_on_the_results": {"doubts": ["Its own way in had a hump, which isn't counted, since in the learned potential another pose gets to the face more easily. No path between the two was searched.", "Other bonds changed too, or an inhibitor was pushed up, and the energies include that."]}}, "log10_rate_of_the_fastest_reaction_per_site_per_second": {"r²SCAN+rVV10": [4.2, 4.2, 4.1], "rev-vdW-DF2": [4.2, 4.1, 3.7], "optB88-vdW": [4.2, 4.2, 4.1], "HSE06-D3(BJ)": [4.2, 4.2, 4.0], "spread": [0.0, 0.1, 0.4]}, "notes_on_the_results": {"doubts": ["A proton of the surface has already moved in the bound state, from which no path was searched, so a barrier from it is an upper limit, and a rate that waits on it a lower one.", "Other bonds changed too, or an inhibitor was pushed up, and the energies include that.", "D3's coefficients for Mo switch near these structures, by a step of about 0.13 eV for each such atom, so HSE06-D3(BJ)'s values are less sure."]}}}, "precursor_on_a_layer_with_one_molecule_missing": {"TiN(100)": {"note": "These take the layer as given, though r²SCAN+rVV10 doesn't show it to stay at 400 or 550 °C.", "cell": "1.78 nm², with 187 atoms in the slab and its layer, 2×2 k-points and a cutoff of 570 eV", "whole_molecule": {"held_by": "bonding of its Mo to the face's N, bonding of its F to the face's Ti and bonding of its O to the face's Ti", "shortest_distances_Å": {"its F to the face's Ti": 2.0, "its Mo to the face's N": 2.09}, "height_of_its_Mo_above_the_undisturbed_layer's_highest_heavy_atom_Å": -0.9, "bader_charge_of_the_bound_molecule_e": -1.56, "binding_energy_eV": {"r²SCAN+rVV10": -5.46, "rev-vdW-DF2": -4.67, "optB88-vdW": -4.95, "spread": "0.79 eV (14%)"}, "vibrations": "estimated", "desorption": {"log10_prefactor_per_second_at_400_C": 18.4, "log10_rate_constant_per_second": {"r²SCAN+rVV10": [-33.6, -22.0, -14.6], "rev-vdW-DF2": [-26.0, -16.1, -9.8], "optB88-vdW": [-28.8, -18.2, -11.6], "spread": [7.6, 5.9, 4.8]}}}, "reactions": "No further reaction was searched, since in the learned potential the precursor reacts freely with the face itself. The products of scission of its Mo–F bond didn't keep their bonds as DFT relaxed them."}}, "comparison": {"about": "These are calculated steps on ideal slabs, and no forecast of whether or where a film grows, even where the methods agree. A rule that we built on such steps called 22 of 50 published cases of selective deposition rightly (44%), where always saying “no selectivity” gets 25. What follows comes from the same states as the rates above. The precursor's uptake is how often an empty site gains it for at least a second. Where the bound molecule stays that long, every collision is assumed to count, less any that a calculated saddle before that state turns back. Otherwise it's the collisions times the chance of its likeliest reaction that leaves its central atom there. It has a range where a product can fall back or carry that atom off, or where the whole molecule, if it ignored its neighbours, would fill most sites but leaves within a second, as the further step that uses that state up takes a second or no time. Where r²SCAN+rVV10 has a by-product leave within that second, its calculated exit is the further step, and gives no range. By our own criterion the inhibitor stays where a lone molecule takes the layer's form within 100 s at 100 Pa, and then can't return to the gas within a second. A form that loses an H to a metal, or an acidic one to a bare metallic nitride's N or a metal's adsorbed O (whose hop to the metal is assumed), stays instead unless it's over 0.2 eV uphill in free energy, with that H adsorbed or gone as H₂ at 0.1 Pa, and always where we lack the H's energy. The layer is then taken to be complete, unless heat removes one of its molecules, or takes one over the top of a scission on a metal (other than a β hydrogen's), within a second, which may only thin it, and the precursor then has no rate. Nor has it where a form that wouldn't last crosses such a top, or loses one of two fragments other than H, sooner than it returns to the gas. Otherwise, where no form stays the surface is taken to be clean, though a few molecules may still break there, and where only another form does, whose layer wasn't calculated, the precursor has no rate. A layer is full by our own cut-off on what a further molecule gains, and a missing molecule's site is as it was before the inhibitor came. Further bonds, cross-links and reactions of a molecule's leftover ligands are left out, and only a few sorts of loss were searched. A form that has given off a by-product is assumed not to return, though on a hydroxylated oxide it might, by taking a neighbouring OH's proton.", "the_inhibitor's_fate": {"TiN(100)": {"note": "These leave out a possible way of decomposing, which wasn't searched.", "r²SCAN+rVV10": ["stays", "doesn't stay", "doesn't stay"], "rev-vdW-DF2": ["doesn't stay", "doesn't stay", "doesn't stay"], "optB88-vdW": ["stays", "doesn't stay", "doesn't stay"]}, "Al₂O₃": {"r²SCAN+rVV10": ["thins or decomposes", "thins or decomposes", "thins or decomposes"], "rev-vdW-DF2": ["thins or decomposes", "thins or decomposes", "thins or decomposes"], "optB88-vdW": ["thins or decomposes", "thins or decomposes", "thins or decomposes"], "HSE06-D3(BJ)": ["thins or decomposes", "thins or decomposes", "thins or decomposes"], "ωB97M-V": ["thins or decomposes", "thins or decomposes", "thins or decomposes"]}}, "log10_of_the_precursor's_uptake_on_TiN(100)_over_that_on_Al₂O₃": {"without the inhibitor": {"r²SCAN+rVV10": [0.0, 0.0, 0.0], "rev-vdW-DF2": [0.0, 0.0, 0.0], "optB88-vdW": [0.0, 0.0, 0.0], "spread": [0.0, 0.0, 0.0]}}, "at_400_C": {"the inhibitor": "By r²SCAN+rVV10, on TiN(100) the inhibitor doesn't stay, and on Al₂O₃ it thins or decomposes. On Al₂O₃ heat removes a better-held molecule of the layer in about 10^-7 s (C₄H₁₂NOSi* + H* → C₄H₁₃NOSi, +1.8 eV). What that leaves can differ from the calculated gap.", "without the inhibitor": "By r²SCAN+rVV10, on TiN(100) the precursor binds by 5.3 eV and stays, and is assumed to be taken up at every collision, which is an upper limit, as any barrier on its way in is left out. On Al₂O₃ the precursor is taken up by reacting (O–H* + MoOF₄ → O–MoOF₃* + HF), at about 10^4 s⁻¹. Its calculated uptake is within tenfold on the two by all 3 methods. It's over 1 s⁻¹ on both by all 3 methods."}}, "run_times": {"about": "Measured hours of all the calculations that this pair draws on, most of which other records share. A card is a GPU.", "programs": ["dft", "dft", "PET-MAD-S 1.6.0", "simple-dftd3 1.7"], "r²SCAN+rVV10": {"core_hours": 1657.19}, "rev-vdW-DF2": {"core_hours": 114.44}, "optB88-vdW": {"core_hours": 121.62}, "HSE06-D3(BJ)": {"core_hours": 47.34, "card_hours": 0.15}, "ωB97M-V": {"core_hours": 27.61, "card_hours": 0.24}, "searches, and other runs": {"core_hours": 737.01, "card_hours": 0.34}}}